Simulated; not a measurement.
{"formula": "LaNi2GeN", "space_group": "Cmcm", "property": "optical response and colour of a metal", "method": {"name": "r²SCAN", "program": "dft", "known_error": "In our tests on 21 metals, its reflectance near 633 nm missed the measured one by 4 percentage points in the median, but by 19 to 28 in copper, TiN and AuAl₂, and in an earlier test by 38 in VN."}, "notes": ["The spectrum is that of independent particles, without local fields or spin–orbit coupling. The free electrons' damping isn't calculated, but taken as 0.1 eV. The transitions between bands are smeared by 0.1 eV, and their lifetimes, which would smooth peaks and dips, are left out.", "A reflectance is a flat surface's at normal incidence, and the colour is that of its mirror reflection in daylight. They and ε are means over polarisations. The film is free-standing and has that mean ε, and the sunlight is AM1.5G. The sphere is far smaller than the wavelength, and a value for a range is a mean over photon energy.", "r²SCAN misplaces the f levels of La, so the transitions from or to them are unreliable.", "The lowest plasmon is taken as the first energy at which ε₁ rises through zero with an ε₂ under 2, or under 5 if that zero is sharp. The strongest peak of energy loss can lie far higher. Over 8 eV ε₁ often grazes zero, so the plasmon can be many eV wide, and another zero could have counted. Its energy hasn't been tested against measurement."], "structure": {"cell": {"a": 3.677, "b": 11.357, "c": 6.99}, "sites": [["La", "4c", 0, 0.4607, 0.25], ["Ni", "8f", 0, 0.1669, 0.0532], ["Ge", "4c", 0, 0.731, 0.25], ["N", "4a", 0, 0, 0]], "relaxed_in": "r²SCAN", "starting_structure": "a calculated one from the Alexandria database"}, "values": {"unscreened_plasma_energy_of_free_electrons_eV": 2.81, "least_unscreened_plasma_energy_over_polarisations_eV": 2.65, "polarisation_of_plasmon_and_onset": "along c", "lowest_plasmon_eV": 14.71, "interband_onset_eV": null, "reflectance_percent": {"450 nm": 42, "550 nm": 48, "633 nm": 54, "650 nm": 55}, "permittivity_at_633_nm": {"ε1": -3.6, "ε2": 14}, "interband_ε2": {"0.5 eV": 59, "0.75 eV": 37, "1 eV": 28, "1.25 eV": 24, "1.5 eV": 24, "2 eV": 14, "3 eV": 7.5, "5 eV": 7.3}, "plasmonic_quality_−ε1/ε2_at_633_nm": 0.25, "colour_CIELAB": {"L*": 75, "a*": 2, "b*": 7, "C*": 7}, "sunlight_absorbed_by_an_opaque_piece_percent": 46, "daylight_through_a_10_nm_film_percent": 35, "width_of_hyperbolic_range_eV": 0.0, "absorption_of_a_small_sphere_in_water_um2_per_um3": {"400 to 700 nm": 23, "700 to 1350 nm": 6.0}, "mean_interband_ε2_from_800_to_2500_nm": 32}, "ground_state": {"method": "r²SCAN", "program": "dft", "energy_above_hull_meV_per_atom": 45, "magnetic_order": "none"}, "notes_on_the_results": {"notes": ["The free electrons' plasma energy is 2.81 eV (2.8 along a, 2.6 along b and 3.0 along c). The plasmon is given for light polarised along c, where the crystal conducts best. That polarisation's ε₁ first rises through zero at 1.10 eV, but with an ε₂ of 21 that is too damped to count as a plasmon. The lowest zero that is sharp, or has little loss, is the plasmon at 14.71 eV.", "Up to 8 eV, the mean ε₂ of the transitions between bands has a local peak of 7.3 at 5.0 eV. For light polarised along c, the ε₂ of the transitions between bands is already over 1 at 0.3 eV, the lowest energy that is looked at, so no onset is given. A clear window, in which it stays under 1 just above the plasmon, is looked for only where the plasmon lies under 5 eV.", "The absorption of a small sphere of it in water has no strong, clear peak between 0.5 and 5 eV. The sphere's plasmon needs ε₁ near −3.5 and a small ε₂.", "From 2.54 eV to 3.62 eV, ε₁ is negative for one polarisation and positive for another, and that is the widest of several such stretches. But to count as hyperbolic it has to be larger in size than ε₂ in both, and no such range is 0.05 eV wide. Within that stretch it comes nearest at 3.01 eV, where ε is 1.0 + 7.5i along a, 1.8 + 6.7i along b and −2.2 + 8.2i along c."]}, "run_times": {"this_property": ["r²SCAN single point with independent-particle optics (10 atoms, 384 k-points, 157 bands, k·p interpolation between the k-points): 2.9 min on 4 vCPUs (AMD EPYC)."]}}